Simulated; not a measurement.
{"formula": "LaNi4Ga6", "space_group": "P-6m2", "property": "relaxed structure and formation energy", "method": {"name": "r²SCAN", "program": "dft", "known_error": "On alloys and other crystals with few anions or none in our tests, it missed measured formation enthalpies by 0.05 eV per atom and volumes by 1.5% on average. Its competing phases and elements may have used any of our builds. Put on one zero, their energies agreed within 0.13 meV per atom in nine of ten, but about one magnetic run in fifty ended in another state."}, "notes": ["A learned potential took the relaxation's first steps, and DFT finished it. No distortion of lower symmetry was looked for, except any that an order of spins or orbitals brings, so the crystal may be unstable against one.", "The hull is built from a list of measured and predicted phases of these elements, in the same method. Most of those were relaxed by a learned potential and then loosely by DFT, which in a few left the potential's cell as it was.", "In our tests the cohesive energies of 22 transition metals missed by 0.4 eV per atom on average, and a compound carries its elements' errors in proportion.", "The states at the Fermi level are averaged over about 0.1 eV.", "A label such as Ni1 counts that element's sites, in the structure's order.", "The formation energy is relative to double hcp La, ferromagnetic fcc Ni and α-Ga.", "Our list of phases has no other structure of this formula, so none was compared."], "values": {"formation_energy_eV_per_atom": -0.477, "energy_above_hull_meV_per_atom": 51, "cohesive_energy_eV_per_atom": 4.08, "band_gap_eV": 0.0, "states_at_fermi_level_per_eV_per_atom": 0.49, "unenhanced_sommerfeld_coefficient_mJ_per_K2_per_mol_of_atoms": 1.15, "density_g_per_cm3": 7.97, "volume_Å3_per_atom": 15.0, "magnetic_order": "none", "dimensions_of_bonding": 3, "is_polar": false, "nearest_neighbours_Å": {"Ni–Ga": 2.41, "La–Ga": 3.13}, "neighbours": {"La": "12 Ga (6 at 3.13 and 6 at 3.48 Å), 6 Ni at 3.23 Å and 2 La at 3.98 Å", "Ni1": "9 Ga (3 at 2.41 and 6 at 2.54 Å)", "Ni2": "6 Ga (2 at 2.48 and 4 at 2.51 Å), 2 Ni at 2.52 Å and 2 La at 3.23 Å", "Ga1": "5 Ni (1 at 2.41 and 4 at 2.51 Å), 6 Ga (2 at 2.74 and 4 at 2.91 Å) and 2 La at 3.48 Å", "Ga2": "4 Ni (2 at 2.48 and 2 at 2.54 Å), 6 Ga (2 at 2.74 and 4 at 2.91 Å) and 2 La at 3.13 Å"}, "lowest_mixture_of_other_formulas": [{"formula": "LaNi2Ga3", "space_group": "Cmcm", "share_of_atoms": 0.545, "formation_energy_eV_per_atom": -0.612, "structure_is_by_analogy": true}, {"formula": "Ni2Ga3", "space_group": "P-3m1", "share_of_atoms": 0.455, "formation_energy_eV_per_atom": -0.426, "structure_is_from": "the Materials Project"}], "energy_above_that_mixture_meV_per_atom": 51}, "structure": {"cell": {"a": 6.918, "c": 3.981}, "sites": [["La", "1a", 0, 0, 0], ["Ni", "1c", "1/3", "2/3", 0], ["Ni", "3k", 0.7882, 0.2118, 0.5], ["Ga", "3j", 0.5347, 0.4653, 0], ["Ga", "3k", 0.2011, 0.7989, 0.5]], "relaxed_in": "r²SCAN", "before_relaxation": {"source": "a calculated one from the Alexandria database", "space_group": "P-6m2", "cell": {"a": 7.003, "c": 4.013}, "sites": [["La", "1a", 0, 0, 0], ["Ni", "1c", "1/3", "2/3", 0], ["Ni", "3k", 0.7891, 0.2109, 0.5], ["Ga", "3j", 0.5347, 0.4653, 0], ["Ga", "3k", 0.2, 0.8, 0.5]]}}, "notes_on_the_results": {"notes": ["The relaxed crystal is itself among the listed phases, one from Alexandria.", "No lower state came from starting with parallel or opposed spins."]}, "run_times": {"relaxation_and_ground_state": ["The learned potential PET-OMat, first guess at the structure, which DFT may not use (11 atoms): 13 s on 4 vCPUs (Intel Xeon).", "r²SCAN single point, 10 runs (11 atoms): from 9 s (225 k-points, light settings) to 28 s (225 k-points, spin-polarised, light settings) on 4 vCPUs (AMD EPYC), summing to 3.1 min.", "r²SCAN single point, 4 runs (22 atoms, spin-polarised, light settings): from 15 s (5×5×5 k-mesh) to 38 s (180 k-points) on 16 vCPUs (AMD EPYC), summing to 2.0 min.", "r²SCAN relaxation (11 atoms, 270 k-points, 5 steps): 34 s on 4 vCPUs (AMD EPYC).", "r²SCAN relaxation (11 atoms, 637 k-points, 4 steps): 14 s on 16 vCPUs (AMD EPYC).", "r²SCAN single point with band energies (11 atoms, 360 k-points, bands at 144 k-points): 16 s on 16 vCPUs (AMD EPYC).", "Together these used 56 vCPU-minutes."]}}